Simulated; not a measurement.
{"fragment": "CH3CH2CH2CH3", "formula": "C4H10", "face": "CoSi₂(111)", "about": "Part of a network of reactions for the thermal atomic layer deposition of CoSi2 on itself. The slab was cut from the crystal at rev-vdW-DF2's lattice (a = 5.349 Å), and is 10.7 Å thick, with its lowest 50% of atoms held and Si outermost. In rev-vdW-DF2 it had the lowest surface energy of 18 endings of 9 low-index faces that aren't polar, each in its smallest cell, at chemical potentials midway between those of the film's equilibria with its two neighbouring solids. In rev-vdW-DF2's tests of this slab with Cl, CO and an adatom, a finer k-mesh than the energies' moved an energy of adsorption by up to 0.02 eV (1.6%), a wider cell (where the site was the same) by 0.01 eV (1.2%), and more held layers by 0.09 eV (7.5%), where the percentages are of those energies' mean size.", "method": "Plane-wave PAW DFT. rev-vdW-DF2 made the structures and vibrations, from starts that learned potentials proposed, and r²SCAN+rVV10, optB88-vdW and RPBE are single points on those structures. optB88-vdW is close kin to rev-vdW-DF2, so their agreement shows little, and RPBE has no dispersion, so it binds large fragments too weakly. A star marks what is adsorbed. Each fragment is alone in its cell on a clean face, where a film that grows is crowded and rough. Energies are electronic, with no zero-point energy unless they say so. The slab is Co36Si72, with its lowest 54 atoms held, in a cell of 1.12 nm² by 27.5 Å, with a dipole correction. Its k-mesh is 2×2 shifted for structures and 3×3 shifted for energies, which are extrapolated from a Gaussian smearing of 0.2 eV. Each energy had a search for lower electronic states. rev-vdW-DF2's also tested for a magnet, and the other methods have spin only where it found one. Free molecules and solids were relaxed in rev-vdW-DF2 too, in cells and meshes of their own, and each method has one cutoff for them and the slab. Atoms count as bonded within 1.22 times the sum of their covalent radii plus 0.1 Å, and hollows of different stacking aren't told apart. Wavenumbers are with the slab held still, so by the reduced mass the stretch of a bond to one of its atoms is too low, by up to about half where that atom is much the lighter.", "search": "The learned potential PET-MAD relaxed 112 starts, which were made by docking it at random sites. It then tried 64 changes to the lowest. Another learned potential relaxed 144 more starts. DFT relaxed 5 of the proposed structures.", "known_errors": ["Against 9 binding energies of H, O and small molecules on Ru, Rh and Ir, derived from measurements, the mean absolute error was 0.33 eV (29% of the mean size) in rev-vdW-DF2, 0.49 (43%) in r²SCAN+rVV10, 0.33 (29%) in optB88-vdW and 0.29 (25%) in RPBE. In rev-vdW-DF2, all of them were too strong. RPBE's error is mostly that of NH₃ and two alkanes, which it binds too weakly or not at all. In rev-vdW-DF2, 7 differences between them of over 0.2 eV (0.61 on average) were 25% off, and 100% had the right sign. So rev-vdW-DF2 missed our pass mark (0.2 eV and 25%, with differences under 50% off and 85% right in sign). Trends between faces are barely tested. No measured case had a halogen, a precursor or a large ligand, or was on Mo or a compound.", "A random 75 early fragments were searched again, about three times as hard and from another seed. In rev-vdW-DF2 that found a state over 0.1 eV lower (3% of a mean formation energy) in 6 of them, by at most 0.8 eV. The larger ones among them had had about 50 to 65 starts on PET-MAD, where later ones have 112."], "adsorption_energy_eV": {"reaction": "CH3CH2CH2CH3(g) → CH3CH2CH2CH3*", "rev-vdW-DF2": -0.36, "r²SCAN+rVV10": -0.37, "optB88-vdW": -0.46, "RPBE": 0.19, "range": "0.65 eV, 188% of their mean size (0.10 eV without RPBE)", "signs": "differ, but only by RPBE's"}, "formation_energy_eV": {"reaction": "4 CH4(g) → CH3CH2CH2CH3* + 3 H2(g)", "rev-vdW-DF2": 1.59, "r²SCAN+rVV10": 1.84, "optB88-vdW": 1.5, "RPBE": 2.57, "range": "1.07 eV, 57% of their mean size (0.34 eV without RPBE)", "signs": "agree"}, "desorption": {"about": "Whole, by detailed balance with an ideal gas, assuming that every collision sticks with no barrier, on 15 sites a nm². It may react sooner. The adsorbate's atoms vibrate harmonically on a rigid slab, with imaginary modes and those under 50 cm⁻¹ raised to that, which understates the entropy of what is loosely bound.", "°C": [200, 300, 400], "rev-vdW-DF2_zero_point_change_on_adsorbing_eV": 0.01, "free_energy_of_adsorption_at_10_Pa_eV": {"rev-vdW-DF2": [0.77, 0.99, 1.21], "r²SCAN+rVV10": [0.76, 0.98, 1.2], "optB88-vdW": [0.67, 0.89, 1.12]}, "log10_rate_constant_per_s": {"rev-vdW-DF2": [12.2, 12.7, 13.0], "r²SCAN+rVV10": [12.1, 12.6, 13.0], "optB88-vdW": [11.2, 11.9, 12.3], "range": [1.0, 0.8, 0.7]}, "unbound_at_this_structure_or_too_weakly_bound_for_a_rate_in": ["RPBE"]}, "in_rev-vdW-DF2": {"bonded": "no bond to the slab", "bonds_to_the_slab_Å": "none, and the nearest contact is 2.97 Å", "own_bonds_Å": {"C1–C5": 1.53, "C5–C8": 1.53, "C8–C11": 1.53}, "bader_charge_e": -0.05, "bader_charges_e": {"C1": 0.02, "C5": 0.06, "C8": 0.05, "C11": 0.02}, "work_function_eV": {"clean": 5.15, "with_it": 5.04}, "largest_move_of_a_slab_atom_Å": 0.02, "wavenumbers_cm-1": "36 38 43 66 74 99 150 219 253 262 418 703 780 824 928 950 998 1046 1134 1160 1241 1276 1281 1339 1357 1361 1422 1429 1438 1441 1446 1451 2889 2891 2917 2922 2926 2940 2978 2982 2996 3001", "structure_Å": "C1 0.00 0.00 3.51; H2 -0.54 -0.31 4.42; H3 0.95 -0.56 3.48; H4 -0.60 -0.32 2.65; C5 0.22 1.51 3.49; H6 0.84 1.81 4.36; H7 0.81 1.79 2.59; C8 -1.08 2.31 3.50; H9 -1.70 1.99 4.35; H10 -1.66 2.05 2.59; C11 -0.86 3.82 3.56; H12 -0.24 4.17 2.72; H13 -1.81 4.37 3.52; H14 -0.34 4.10 4.49"}, "run_times": ["a search for a fragment's poses with the learned potential PET-MAD (122 atoms): 774 s on 16 vCPUs (AMD EPYC).", "relaxations with a learned potential, and not DFT (122 atoms): 22 s on one shared H100.", "rev-vdW-DF2 relaxation of a slab, 6 runs (108 to 122 atoms): 32 to 550 s each on 16 vCPUs (AMD EPYC, Intel Xeon).", "rev-vdW-DF2 single point on a slab, with a search for lower electronic states, 3 runs (108 to 122 atoms): 19 to 348 s each on 16 vCPUs (AMD EPYC).", "r²SCAN+rVV10 single point on a slab, with a search for lower electronic states, 2 runs (108 to 122 atoms): 115 to 158 s each on 16 vCPUs (AMD EPYC).", "optB88-vdW single point on a slab, with a search for lower electronic states, 2 runs (108 to 122 atoms): 45 to 70 s each on 16 vCPUs (AMD EPYC).", "RPBE single point on a slab, with a search for lower electronic states, 2 runs (108 to 122 atoms): 34 to 63 s each on 16 vCPUs (AMD EPYC, Intel Xeon).", "rev-vdW-DF2 force constants of an adsorbate by finite differences in the DFT code, 3 runs (122 atoms): 358 to 2,188 s each on 16 vCPUs (AMD EPYC, Intel Xeon)."]}